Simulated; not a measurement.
{"formula": "AgCrF7", "space_group": "Pnma", "property": "band gap and magnetic moments under pressure", "method": {"name": "r²SCAN, from cells of slightly less and more volume with the shape and atoms relaxed, at 0 K", "program": "dft", "known_error": "In our tests of r²SCAN on nine mostly stiff crystals without moments, the gap's dE/d ln V was on average 1.0 eV from the measured one and its dE/dP 7 meV per GPa, though a soft crystal's error per GPa can be many times that, and those tests say nothing of a magnet's slopes."}, "notes": ["The remaining notes are on the crystal's structure and ground state.", "r²SCAN can choose the wrong magnetic order, or give one to a crystal that really has none."], "caution": "Some of these results are doubtful; see the notes after them.", "structure": {"cell": {"a": 7.7, "b": 6.898, "c": 9.876}, "sites": [["Ag", "4c", 0.1489, 0.25, 0.2419], ["Cr", "4c", 0.3062, 0.25, 0.5624], ["F", "4c", 0.1066, 0.25, 0.6357], ["F", "4c", 0.4019, 0.25, 0.1865], ["F", "4c", 0.5144, 0.25, 0.4898], ["F", "8d", 0.1199, 0.5667, 0.1784], ["F", "8d", 0.2418, 0.0711, 0.4425]], "relaxed_in": "r²SCAN", "starting_structure": "a guess, made by putting other elements into another crystal's structure, and relaxing or resizing it with learned potentials"}, "values": {"gap_slope_with_pressure_meV_per_GPa": -16.6, "gap_slope_with_log_volume_eV": 0.38, "least_direct_gap_slope_with_log_volume_eV": 0.62, "log_moment_slope_with_log_volume": -0.38, "hydrostatic_bulk_modulus_GPa": 22.7}, "ground_state": {"method": "r²SCAN", "program": "dft", "energy_above_hull_meV_per_atom": 10, "band_gap_eV": 0.66, "magnetic_order": "antiferromagnetic"}, "notes_on_the_results": {"notes": ["With 2% less and more volume (steps of 0.02 in ln V), and the shape and atoms relaxed, in the same magnetic order, the pressure changes by +0.48 and −0.43 GPa, which is a bulk modulus of 22.7 GPa. Each 1% of volume changes a by 0.48%, b by 0.03% and c by 0.49%.", "The r²SCAN gap changes by −8 meV when squeezed and by +7 meV when stretched, so dE/d ln V is 0.38 eV and dE/dP is −16.6 meV per GPa.", "The least direct gap changes by −12 meV when squeezed and by +12 meV when stretched, so its dE/d ln V is 0.62 eV and its dE/dP is −27.4 meV per GPa.", "The integral of the spin density's size, which is 0.21 μB per atom, changes by +0.73% when squeezed and by −0.78% when stretched, so d ln m/d ln V is −0.38.", "Its elastic constants didn't settle whether the structure is mechanically stable, and these results are for it with its symmetry kept.", "A slope of under 1 eV in the volume is within the method's error, so even its sign is unsure.", "The remaining notes are on the crystal's structure and ground state.", "Without a U, the gap in r²SCAN of a compound with moments on an open d shell can be several times too narrow."]}, "run_times": {"this_property": ["r²SCAN relaxation in a fixed cell, 8 runs (36 atoms, 72 k-points, spin-polarised): from 78 s (2 steps) to 3.8 min (7 steps) on 16 vCPUs (AMD EPYC), summing to 18 min.", "r²SCAN single point with band energies, 3 runs (36 atoms, 72 k-points, bands at 36 k-points, spin-polarised): 86 s to 1.7 min each on 16 vCPUs (AMD EPYC), summing to 4.6 min.", "Together these used 6.1 vCPU-hours."]}}